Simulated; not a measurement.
{"formula": "Au5In4", "space_group": "C2/m", "property": "orbital make-up of the electronic states", "method": {"name": "r²SCAN, with Löwdin's projections of the states", "program": "our DFT code", "known_error": "In our tests on 61 crystals, our DFT code and VASP agreed within 0.05 eV on a centre and 1 point on a share nine times in ten, but another choice of orbitals often changes a share by 10 to 60% of itself, and typically moves a centre by 0.1 eV, or by 0.3 for an early metal's d and 0.7 for a metal's p."}, "notes": ["Our DFT code projects the states on free atoms' orbitals, made orthogonal by Löwdin's method, and our own script averages over energy, so counts and shares are approximate.", "A shell's centre is the mean energy of the middle 80% of its filled states, over all its element's atoms, and its marks are the means around their 10% and 90% points. Its count includes its share of the bonds, so a formally empty shell has one too.", "Energies are from the Fermi level, and states are counted down to −12 eV, or −17 for In 5s and In 5p. A shell may have gaps between its marks, so its centre is a mean and needn't be a level. Weight in a distant band can pull a mark far out, and the centre too.", "Densities of states are of both spins, and are converged to about 5%, except beside narrow peaks and in dips. Those at the Fermi level are averaged over about 0.1 eV, so beside a steep edge they take in its tail.", "The rest of the states lies in shells that aren't named, such as most elements' outer s, or in no orbital, as between the atoms. Most metals' empty p shells aren't projected on, so their neighbours' counts and shares take in part of that weight.", "These states are calculated without spin–orbit coupling, which would split Au 5d and In 5p."], "caution": "The crystal's structure or ground state is in some doubt; see the notes after the results.", "structure": {"cell": {"a": 12.14, "b": 8.463, "c": 3.761, "beta": 107.12}, "sites": [["Au", "2a", 0, 0, 0], ["Au", "4g", 0, 0.3396, 0], ["Au", "4i", 0.3174, 0, 0.3167], ["In", "8j", 0.1524, 0.1754, 0.6512]], "relaxed_in": "r²SCAN", "starting_structure": "a calculated one from the Alexandria database"}, "values": {"filled_shells": {"Au 5d": {"electrons_per_atom": 9.7, "centre_eV": -4.58, "lower_mark_eV": -6.0, "upper_mark_eV": -3.2}, "In 5s": {"electrons_per_atom": 1.2, "centre_eV": -5.58, "lower_mark_eV": -9.1, "upper_mark_eV": -0.9}, "In 5p": {"electrons_per_atom": 2.1, "centre_eV": -4.15, "lower_mark_eV": -7.9, "upper_mark_eV": -0.7}}, "states_at_the_fermi_level_per_eV_per_atom": 0.27, "mean_states_per_eV_per_atom_in_ranges_from_the_fermi_level": {"−1.5 to 0 eV": 0.34, "−0.3 to 0 eV": 0.31, "0 to 0.3 eV": 0.27, "0 to 1.5 eV": 0.29}, "shares_at_the_fermi_level_percent": {"In 5p": 42, "In 5s": 18, "Au 5d": 15, "the rest": 26}, "states_at_the_fermi_level_per_eV_per_atom_of_its_element": {"Au 5d": 0.072, "In 5s": 0.11, "In 5p": 0.26}}, "ground_state": {"method": "r²SCAN", "program": "our DFT code", "energy_above_hull_meV_per_atom": 115, "magnetic_order": "none"}, "notes_on_the_results": {"notes": ["Within 1.5 eV of the Fermi level the density of states, per eV and atom and averaged over about 0.1 eV, is highest (0.42) at −1.45 eV. Within 1.5 eV of the Fermi level it is lowest (0.26) at +1.05 eV.", "The remaining notes are on the crystal's structure and ground state.", "Started from a learned potential's guess instead, DFT relaxes the crystal into another form, with space group Cmmm and 21.36 Å³ per atom, which is 12 meV per atom lower, and which the energy above the hull doesn't count."]}, "run_times": {"this_property": ["Our DFT code, r²SCAN single point with density of states (9 atoms, 250 k-points, 1,800-point k-mesh for the density of states): 32 s on 16 vCPUs (AMD EPYC)."]}}